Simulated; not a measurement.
{"formula": "Ca2NpO4", "space_group": "Pbam", "property": "band gap", "method": {"name": "HSE06, without phonons or spin–orbit coupling", "program": "dft", "known_error": "We have no test on such magnets, and in our tests on four magnetic dioxides of actinides HSE06 missed the measured gap by 0.3 eV on average."}, "notes": ["Whether the gap is direct is judged in the zone of the magnetic cell, which is twice as large as the crystal's primitive cell and folds its bands.", "Spin–orbit coupling, which is left out, splits a partly filled f shell, and may change this gap markedly.", "The remaining notes are on the crystal's structure and ground state.", "A partly filled 5f shell has several states in r²SCAN, and a calculation can end in one that is up to 0.1 eV per atom above the lowest, with another gap and another ranking of the magnetic orders.", "The ground state's moments on neptunium are the spins alone, without the orbital moments that spin–orbit coupling brings. The real moments on neptunium, and their order, may be quite different, or they may vanish.", "r²SCAN puts the filled 5f levels of neptunium too high and the empty ones too low, so the real gap may be much wider than r²SCAN's, as it was by 1.5 to 2 eV in our tests of three dioxides.", "r²SCAN can choose the wrong magnetic order, or give one to a crystal that really has none."], "values": {"band_gap_eV": 3.55, "gap_type": "indirect", "least_direct_gap_eV": 3.62, "band_gap_with_spin_orbit_eV": null}, "structure": {"cell": {"a": 5.818, "b": 9.945, "c": 3.497}, "sites": [["Ca", "4g", 0.0601, 0.3215, 0], ["Np", "2b", 0, 0, 0.5], ["O", "4g", 0.2414, 0.0407, 0], ["O", "4h", 0.1527, 0.7977, 0.5]], "relaxed_in": "r²SCAN", "starting_structure": "a calculated one from the Alexandria database"}, "ground_state": {"method": "r²SCAN", "program": "dft", "energy_above_hull_meV_per_atom": 28, "band_gap_eV": 1.52, "band_gap_with_spin_orbit_eV": 1.41, "magnetic_order": "antiferromagnetic"}, "notes_on_the_results": {"notes": ["HSE06 with spin–orbit coupling isn't set up here for magnets. The change that the coupling makes in r²SCAN would leave a gap of 3.45 eV, but what it does to this partly filled shell there needn't hold in HSE06."]}, "run_times": {"this_property": ["HSE06 single point with band energies, 2 runs (28 atoms, 3×3×3 k-mesh, bands at 7 k-points, spin-polarised): 22 to 27 min each on 16 vCPUs (Intel Xeon).", "PBEsol+U single point, 2 runs (28 atoms, 12 k-points, spin-polarised): 10 to 36 s each on 4 vCPUs (AMD EPYC).", "PBEsol+U search for the lowest filling of the orbitals (28 atoms, 12 k-points, spin-polarised, light settings): 5.2 min on 4 vCPUs (AMD EPYC).", "Together these used 13 vCPU-hours."]}}